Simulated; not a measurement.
{"formula": "Mg2CrTaO6", "space_group": "P2_1/m", "property": "magnetic ground state among collinear orders", "method": {"name": "r²SCAN+U (U = 1 eV on Cr)", "program": "dft", "known_error": "On oxides and halides with a U in our tests, it told rightly whether a magnet has a net moment or is an antiferromagnet in 158 of 184, missed measured ordered moments by 0.3 μB on average, and gave an order to 10 of 11 that really have none. Its competing phases and elements may have used any of our builds. Put on one zero, their energies agreed within 0.13 meV per atom in nine of ten, but about one magnetic run in fifty ended in another state."}, "notes": ["The moments are spins alone, and a site's is that within a sphere whose radius is about 0.4 of its atom's shortest bond.", "The values with spin–orbit coupling rest on a further run, with no atom moved and the spins started along c. All the others leave it out.", "In our tests on oxides, the gap in r²SCAN with a U missed measured ones by 0.5 eV on average, and was about as often too wide as too narrow."], "caution": "Some of these results are doubtful; see the notes after them.", "structure": {"cell": {"a": 5.109, "b": 7.505, "c": 5.321, "beta": 90.26}, "sites": [["Mg", "2e", 0.0126, 0.25, 0.4315], ["Mg", "2e", 0.4978, 0.25, 0.9592], ["Cr", "2a", 0, 0, 0], ["Ta", "2d", 0.5, 0, 0.5], ["O", "2e", 0.6313, 0.25, 0.5623], ["O", "2e", 0.8724, 0.25, 0.069], ["O", "4f", 0.1825, 0.067, 0.6822], ["O", "4f", 0.3227, 0.0675, 0.1876]], "relaxed_in": "r²SCAN+U (U = 1 eV on Cr)", "starting_structure": "a calculated one from the Alexandria database"}, "values": {"magnetic_order": "antiferromagnetic", "kind_of_order_is_decided_in_this_method": true, "net_moment_μB_per_formula_unit": 0.0, "site_moments_μB": {"Cr": [2.44, -2.44]}, "with_spin_orbit": {"sizes_of_spin_moments_μB": {"Cr": 2.44}}, "without_it_on_the_same_k_points": {"sizes_of_spin_moments_μB": {"Cr": 2.44}}, "list_of_orders": [{"order": "the ground state's order (spins opposed in none of the Cr–Cr pairs at 3.75 Å, all at 5.11 Å and none at 5.32 Å)", "energy_meV_per_magnetic_atom": -1.8}, {"order": "spins opposed in none of the Cr–Cr pairs at 3.75 Å, none at 5.11 Å and all at 5.32 Å", "energy_meV_per_magnetic_atom": -1.4}, {"order": "spins opposed in half of the Cr–Cr pairs at 3.75 Å, all at 5.11 Å and none at 5.32 Å", "energy_meV_per_magnetic_atom": -0.8}, {"order": "spins opposed in half of the Cr–Cr pairs at 3.75 Å, none at 5.11 Å and all at 5.32 Å", "energy_meV_per_magnetic_atom": -0.4}, {"order": "spins opposed in all of the Cr–Cr pairs at 3.75 Å, all at 5.11 Å and none at 5.32 Å", "energy_meV_per_magnetic_atom": -0.3}, {"order": "parallel spins", "energy_meV_per_magnetic_atom": 0}]}, "ground_state": {"method": "r²SCAN+U", "program": "dft", "energy_above_hull_meV_per_atom": 101}, "notes_on_the_results": {"notes": ["By their coarse meshes of k-points, the list's energies can be several meV off.", "Spins are parallel out to 3.75 Å, and opposed in all of the Cr–Cr pairs at 5.11 Å and in none at 5.32 Å. The spins form alternating (100) layers, 5.1 Å apart.", "This is the lowest state found from 13 collinear starts. The list's distances and energies, per Cr, are from rougher runs with fewer k-points, on the structure relaxed from parallel spins. With the full k-points, and relaxed only where that promised a gain, this state lies 1.7 meV per Cr below parallel spins. Relaxing this order promised next to no gain, so its structure is the one to which the parallel start relaxed. The list leaves out further states, from −0.1 up."]}}